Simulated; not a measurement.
{"formula": "Ba2MgWO6", "space_group": "Fm-3m", "property": "an insulator's gap by self-consistent GW, the same whatever the starting functional", "method": {"name": "QSGW, starting from the crystal as relaxed in r²SCAN", "program": "VASP 6.6.1; our DFT code", "as_run": ["QSGW, by VASP on top of our DFT code's G₀W₀, on the structure that r²SCAN relaxed in our DFT code, without spin–orbit coupling or phonons. Starting from HSE06, the levels and orbitals are iterated in both G and the screening."], "by_quantity": ["band gap, least direct gap: QSGW"], "in_general": "Quasiparticle self-consistent GW iterates the levels and orbitals until they reproduce themselves, so it doesn't depend on the starting functional. Its screening lacks the attraction between electrons and holes and is too weak, so its gaps were 0.55 eV wider than measured ones on average over 154 crystals (Großmann and colleagues, 2025). Spin–orbit coupling and phonons, which both narrow gaps, are left out. Our DFT code calculates the first step and VASP the further cycles. Our own scripts extrapolate the first step in plane waves and k-points, add the cycles' change, corrected for their coarse mesh, and interpolate onto denser bands."}, "notes": ["QSGW, by VASP on top of our DFT code's G₀W₀, on the structure that r²SCAN relaxed in our DFT code, without spin–orbit coupling or phonons. Starting from HSE06, the levels and orbitals are iterated in both G and the screening.", "Spin–orbit coupling on W can narrow the gap by tenths of an eV or more where its p or d states form a band edge, above all a degenerate one."], "structure": {"cell": {"a": 8.113}, "sites": [["Ba", "8c", 0.25, 0.25, 0.25], ["Mg", "4a", 0, 0, 0], ["W", "4b", 0.5, 0.5, 0.5], ["O", "24e", 0.262, 0, 0]], "relaxed_in": "r²SCAN", "starting_structure": "a measured one from the Crystallography Open Database"}, "values": {"band_gap_by_QSGW_in_eV": 5.87, "least_direct_gap_by_QSGW_in_eV": 5.92}, "notes_on_the_results": {"notes": ["Band gap by QSGW: 5.87 eV, indirect, from Γ to X. The least direct gap is 5.92 eV, at X. Other k-points, in another valley or along a flat band, lie so near an edge in energy that whether the gap is direct is too close to tell.", "Between the two edge states HSE06 gives a gap of 4.34 eV, one step of GW from it gives 5.07 and QSGW gives 5.87."], "on_the_method": {"caveats": ["The numerical error is about ±0.11 eV, its largest part from the cycles' basis."], "uncertainty_of_the_calculation": {"band gap": "0.11 eV"}}}, "run_times": {"this_calculation": ["Our DFT code, G₀W₀@HSE06 quasiparticle energies with their ground state, 2 runs (10 atoms, 343 bands, 100 eV screening cutoff): 68 s (16 k-points) and 3.8 min (4×4×4 k-mesh) on 4 vCPUs (AMD EPYC).", "Our DFT code, G₀W₀@r²SCAN quasiparticle energies with their ground state, 3 runs (10 atoms, 4 k-points): from 9 s (343 bands, 100 eV screening cutoff) to 2.0 min (1,318 bands, 260 eV screening cutoff) on 4 vCPUs (AMD EPYC), summing to 2.8 min.", "Our DFT code, G₀W₀@r²SCAN quasiparticle energies with their ground state (10 atoms, 4 k-points, 2,472 bands, 400 eV screening cutoff): 2.8 min on 16 vCPUs (AMD EPYC).", "Our DFT code, r²SCAN single point with band energies (10 atoms, 4×4×4 k-mesh, bands at 4 k-points): 2 s on 4 vCPUs (AMD EPYC)."]}}